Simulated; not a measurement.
{"formula": "Ba5In4Sb6", "space_group": "Pmmn", "property": "relaxed structure and formation energy", "method": {"name": "r²SCAN+rVV10", "program": "dft"}, "notes": ["A learned potential took the relaxation's first steps, and DFT finished it. No distortion of lower symmetry was looked for, except any that an order of spins or orbitals brings, so the crystal may be unstable against one.", "The values with spin–orbit coupling rest on a further run, with no atom moved. All the others leave it out.", "The hull is built from a list of measured and predicted phases of these elements, in the same method. Most of those were relaxed by a learned potential and then loosely by DFT, which in a few left the potential's cell as it was.", "A label such as Ba1 counts that element's sites, in the structure's order.", "The formation energy is relative to bcc Ba, fcc In and rhombohedral Sb.", "Our list of phases has no other structure of this formula, so none was compared.", "Without spin–orbit coupling, a narrow gap in r²SCAN+rVV10 of a compound of Sb, Te, Hg or Tl can be too wide as well as too narrow."], "caution": "Some of these results are doubtful; see the notes after them.", "structure": {"origin_choice": 2, "cell": {"a": 14.35, "b": 18.44, "c": 8.311}, "sites": [["Ba", "2a", 0.25, 0.25, 0.0721], ["Ba", "2b", 0.25, 0.75, 0.7067], ["Ba", "4e", 0.25, 0.0022, 0.7392], ["Ba", "4f", 0.6004, 0.25, 0.736], ["Ba", "8g", 0.0867, 0.5007, 0.2401], ["In", "8g", 0.0654, 0.6691, 0.8982], ["In", "8g", 0.0954, 0.1722, 0.5667], ["Sb", "4e", 0.25, 0.1167, 0.398], ["Sb", "4e", 0.25, 0.6256, 0.0561], ["Sb", "8g", 0.0782, 0.6172, 0.5766], ["Sb", "8g", 0.0855, 0.1206, 0.9057]], "relaxed_in": "r²SCAN+rVV10", "before_relaxation": {"source": "a measured one from the Crystallography Open Database", "space_group": "Pmmn", "origin_choice": 2, "cell": {"a": 14.272, "b": 18.358, "c": 8.271}, "sites": [["Ba", "2a", 0.25, 0.25, 0.0716], ["Ba", "2b", 0.25, 0.75, 0.7069], ["Ba", "4e", 0.25, 0.0019, 0.739], ["Ba", "4f", 0.6004, 0.25, 0.7363], ["Ba", "8g", 0.0868, 0.5008, 0.24], ["In", "8g", 0.0647, 0.6692, 0.8976], ["In", "8g", 0.0957, 0.1723, 0.5667], ["Sb", "4e", 0.25, 0.1168, 0.3978], ["Sb", "4e", 0.25, 0.6259, 0.0558], ["Sb", "8g", 0.0783, 0.6175, 0.5762], ["Sb", "8g", 0.0856, 0.1204, 0.9054]]}}, "values": {"formation_energy_eV_per_atom": -0.953, "energy_above_hull_meV_per_atom": 0, "cohesive_energy_eV_per_atom": 3.52, "band_gap_eV": 0.56, "gap_is_direct": false, "least_direct_gap_eV": 0.6, "density_g_per_cm3": 5.67, "volume_Å3_per_atom": 36.65, "magnetic_order": "none", "formation_energy_with_spin_orbit_eV_per_atom": -0.956, "band_gap_with_spin_orbit_eV": 0.5, "least_direct_gap_with_spin_orbit_eV": 0.54, "dimensions_of_bonding": 3, "is_polar": false, "nearest_neighbours_Å": {"In–Sb": 2.82, "Ba–In": 3.42, "Ba–Sb": 3.45}, "neighbours": {"Ba1": "6 Sb (4 at 3.63 and 2 at 3.66 Å) [trigonal prism]", "Ba2 and Ba4": "4 In at 3.42 to 3.45 Å, 6 Sb at 3.58 to 3.85 Å and 2 Ba at 4.26 to 4.29 Å", "Ba3": "6 Sb at 3.50 to 3.57 Å", "Ba5": "6 Sb at 3.45 to 3.62 Å and 1 In at 3.99 Å", "In1": "3 Sb (1 at 2.84, 1 at 2.85 and 1 at 3.06 Å), 1 In at 2.99 Å and 3 Ba (1 at 3.42, 1 at 3.43 and 1 at 3.99 Å)", "In2": "3 Sb (1 at 2.82, 1 at 2.94 and 1 at 2.98 Å), 1 In at 2.87 Å and 1 Ba at 3.45 Å", "Sb1": "2 In at 2.82 Å (104° apart) and 4 Ba (2 at 3.45, 1 at 3.54 and 1 at 3.66 Å)", "Sb2": "2 In at 3.06 Å (120° apart) and 6 Ba at 3.53 to 3.70 Å", "Sb3 and Sb4": "2 In at 2.84 to 2.98 Å (102 to 118° apart) and 5 Ba at 3.50 to 3.85 Å"}, "lowest_mixture_of_other_formulas": [{"formula": "Ba5In2Sb6", "space_group": "Pbam", "share_of_atoms": 0.433, "formation_energy_eV_per_atom": -1.052, "structure_is_from": "the Materials Project"}, {"formula": "BaInSb", "space_group": "Pnma", "share_of_atoms": 0.4, "formation_energy_eV_per_atom": -0.915, "structure_is_from": "Alexandria"}, {"formula": "BaIn2Sb2", "space_group": "R-3m", "share_of_atoms": 0.167, "formation_energy_eV_per_atom": -0.659, "structure_is_from": "OQMD"}], "energy_above_that_mixture_meV_per_atom": -21}, "measured": ["Measured at 120 K: a = 14.272 Å, b = 18.358 Å and c = 8.271 Å (Pan et al., Acta Crystallographica E, 2015; COD 2240552). The relaxed volume is 1.5% larger. In the measured cell, the relaxed fractional coordinates put every atom within 0.02 Å of its measured place.", "Measured: volume 36.12 Å³/atom (120 K, diffraction)."], "notes_on_the_results": {"notes": ["With a gap as narrow as this crystal's, r²SCAN+rVV10 can put the wrong valley lowest, as it does in Ge.", "The relaxed crystal is itself among the listed phases, one from the Materials Project, and the Materials Project or the COD lists a sample in its space group.", "No moments survive from a start with parallel spins.", "The band gap is indirect, from Γ to a point near k = (0.48, 0, 0.5). The least direct gap lies at Γ. Here k is in the reciprocal axes of the conventional cell."], "on_the_method": {"known_error": "On compounds with a large volume per atom in our tests, it missed measured formation enthalpies by 0.06 eV per atom and volumes by 1.7% on average. Its competing phases and elements may have used any of our builds. Put on one zero, their energies agreed within 0.13 meV per atom in nine of ten, but about one magnetic run in fifty ended in another state."}}, "run_times": {"relaxation_and_ground_state": ["The learned potential PET-MAD, first guess at the structure, which DFT may not use (60 atoms): 11 s on 4 vCPUs (AMD EPYC).", "r²SCAN+rVV10 single point (60 atoms, 4 k-points, spin-polarised): 4 s on one H100 GPU.", "r²SCAN+rVV10 single point (60 atoms, 8 k-points): 23 s on 16 vCPUs (AMD EPYC).", "r²SCAN+rVV10 relaxation (60 atoms, 8 k-points, 6 steps): 45 s on 16 vCPUs (AMD EPYC).", "r²SCAN+rVV10 relaxation (60 atoms, 24 k-points, 2 steps): 5 s on one H100 GPU.", "r²SCAN+rVV10 single point with band energies, 3 runs (60 atoms, 12 k-points): from 53 s (bands at 7 k-points) to 2.5 min (bands at 40 k-points) on 16 vCPUs, summing to 4.8 min.", "r²SCAN+rVV10+SOC single point with band energies (60 atoms, 8 k-points, bands at 14 k-points): 2.6 min on 16 vCPUs (AMD EPYC 9R45).", "Together these used 2.3 vCPU-hours and 9 s of an H100."]}}